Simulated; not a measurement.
{"material": "amorphous Al₅₀Nb₅₀ oxide", "nominal_atomic_percent": {"Al": 16.67, "Nb": 16.67, "O": 66.67}, "how_its_cells_were_made": "The learned potential PET-MAD-S 1.6 cooled 6 melts of about 102 atoms (starting temperature 3200 to 3800 K) at 71 to 83 K/ps, with its pressure corrected to DFT's, to 45% of their starting temperature, and then to 300 K in a few ps. VASP, in r²SCAN+rVV10 without spin, then relaxed each glass's atoms and volume at 0 K. Springs kept the hot anions from pairing. So fast a quench leaves more disorder than a real glass has, and the composition may really crystallise or unmix.", "cells": 6, "density": {"method": "The volume that VASP's r²SCAN+rVV10 gave after the learned potential's quench.", "known_error": "It was 4% from the measured density (root mean square) in 45 oxide glasses and dense films.", "g_per_cm3": 3.97}, "thermal_conductivity": {"method": "Calculated by the harmonic theory of Allen and Feldman, in r²SCAN+rVV10 without spin, by our plane-wave PAW DFT code. That relaxed each cell's atoms again at its volume, to 0.003 eV/Å, and found its force constants by perturbation theory, at 500 eV and Γ. They were interpolated to 4×4×4 wavevectors, with the long-ranged forces of the Born charges. A mode's diffusivity sums its couplings to the others by the heat flux, and we gave that sum's delta function a Gaussian's standard deviation of 1.2 to 1.3 meV, which is four spacings of the lower half of the modes. The modes have Bose–Einstein statistics, and the structure is frozen at every temperature. Anharmonicity, the long free paths of sound waves, any electrons' heat and a film's interfaces are left out.", "known_error": "It usually reads low, and it failed its check on films. For about 55 bulk oxide glasses at room temperature, it gave a median 0.8 of the measured value, and 0.65 to 1.1 for eight in ten. About a quarter of those were measured as diffusivities, which we multiplied by our own heat capacities. For 19 oxide and nitride films the median was 0.8 too, but that range was 0.5 to 1.6, and it predicted the changes between one laboratory's films no better than assuming none. In–Zn and In–Ga–Zn oxides read 0.45 to 0.75, and no oxide of Hf or Zr could be checked. Other temperatures are nearly unchecked, and the cold values can be much lower still, as Si₃N₄'s was at 100 K.", "numerical_tests": "In tests on three to fourteen oxide cells each, other k-points, a higher cutoff or HSE06 moved the value at 300 K by under 2%. Twice the atoms moved Al₂O₃'s by 2%, and SiO₂'s by −1 ± 8%. VASP's force constants, with our own sum, agreed within 3% in two cells.", "cautions": ["Some of these results are doubtful; see the notes after them."], "at_300_k_w_per_m_k": 0.916, "its_standard_error_over_the_cells": 0.02, "by_cell_at_300_k_w_per_m_k": {"1": 0.854, "2": 0.906, "3": 1.02, "4": 0.915, "5": 0.924, "6": 0.881}, "thermal_diffusivity_at_300_k_mm2_per_s": 0.408, "by_temperature_w_per_m_k": {"100 K": 0.433, "150 K": 0.615, "200 K": 0.747, "250 K": 0.844, "300 K": 0.916, "400 K": 1.01, "500 K": 1.07, "600 K": 1.1}, "notes_on_the_results": {"cautions": ["In cells 3 and 4, some interpolated modes away from Γ are imaginary, and are left out."]}}, "minimum_thermal_conductivity": {"method": "Cahill and Pohl's formula, for comparison, with the speeds of sound from Voigt's averages of VASP's r²SCAN+rVV10 elastic constants. For those a learned potential proposed how the ions follow a strain.", "known_error": "For about 75 oxides and nitrides, the value at 300 K was a median 1.0 times the measured one, and 0.7 to 1.6 for eight in ten. Such cells' Young's moduli average about a fifth under the measured ones, so the speeds are probably a tenth low.", "longitudinal_and_transverse_speeds_km_per_s": [5.64, 3.14], "at_300_k_w_per_m_k": 1.1, "at_high_temperature_w_per_m_k": 1.2}, "thermodynamics": {"method": "Our harmonic sums over the same r²SCAN+rVV10 modes of our DFT code, at constant volume.", "known_error": "They weren't checked against measurements. They leave out anharmonicity, expansion, the glass transition and the configurational entropy.", "heat_capacity_j_per_g_k": {"100 K": 0.207, "150 K": 0.328, "200 K": 0.427, "250 K": 0.505, "300 K": 0.566, "400 K": 0.648, "500 K": 0.697, "600 K": 0.728}, "vibrational_entropy_at_300_k_j_per_k_and_mole_of_atoms": 16.7, "zero_point_energy_mev_per_atom": 80.6}, "vibrations": {"method": "Our sums over the same harmonic r²SCAN+rVV10 modes and Allen–Feldman diffusivities of our DFT code, with the cells pooled. A participation ratio is 1 where all atoms share a mode's energy equally.", "known_error": "They weren't checked against measurements. In four cells of various glasses, VASP's wavenumbers agreed within about 5 cm⁻¹ (root mean square). So small a cell describes the lowest band poorly, and overstates a localised mode's participation ratio.", "columns": ["per cent of the modes", "their mean diffusivity in mm²/s", "per cent of the conductivity at 300 K", "their mean participation ratio at Γ", "per cent of the infrared intensity at Γ, by the Born charges of every cell"], "by_wavenumber_per_cm": {"0 to 100": [6.1, 0.768, 16.3, 0.29, 0.6], "100 to 200": [14.6, 0.515, 25.4, 0.4, 2.6], "200 to 300": [16.3, 0.432, 22.0, 0.46, 8.1], "300 to 400": [14.6, 0.358, 14.8, 0.44, 11.2], "400 to 500": [11.9, 0.28, 8.1, 0.35, 11.6], "500 to 600": [10.3, 0.238, 5.0, 0.29, 17.9], "600 to 700": [8.0, 0.241, 3.2, 0.24, 18.5], "700 to 800": [6.8, 0.286, 2.6, 0.24, 15.3], "800 to 900": [5.8, 0.288, 1.7, 0.21, 8.6], "900 to 1000": [4.8, 0.224, 0.9, 0.13, 4.8], "1000 to 1100": [0.8, 0.133, 0.1, 0.05, 0.8]}}, "dielectric_response": {"method": "Perturbation theory in r²SCAN+rVV10 by our DFT code, on a shifted 2×2×2 mesh, with the ions' part from the harmonic modes at Γ. One soft mode can dominate that part in a cell, so these are medians over every cell.", "known_error": "These weren't themselves checked against measurements. In 356 oxide cells both constants were a median 2% above those of a method in VASP, whose static constant erred by about 25% against measured oxides. That one was 1.6 to 1.8 times too high for five of nine films with much La or Zr, and only 0.4 to 0.6 of the four highest measured constants, those of Nb₂O₅, SrTa₂O₆, LaLuO₃ and a bismuth borate.", "electronic_dielectric_constant": 3.74, "static_dielectric_constant": 13.7, "mean_born_charges_e": {"Al": 3.16, "Nb": 5.42, "O": -2.14}}, "run_times": ["r²SCAN+rVV10 relaxation, perturbation theory with a field and Allen–Feldman sums in our DFT code, 6 runs (102 atoms): 320 to 518 s each on 16 vCPUs (AMD EPYC)."]}